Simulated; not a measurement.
{"fragment": "CH3O", "formula": "CH3O", "covered_by": "CO*, 10 in the cell, or 9.8 a nm²", "face": "Ru(0001)", "about": "Part of a network of reactions for the thermal atomic layer deposition of Ru on itself. The slab was cut from the crystal at rev-vdW-DF2's lattice (a = 2.711, c = 4.276 Å), and is 6.4 Å thick, with its lowest 50% of atoms held. In rev-vdW-DF2's tests of this slab with Cl, CO and an adatom, a finer k-mesh than the energies' moved an energy of adsorption by up to 0.01 eV (0.5%), a wider cell (where the site was the same) by 0.01 eV (0.6%), and more held layers by 0.07 eV (3.3%), where the percentages are of those energies' mean size.", "method": "Plane-wave PAW DFT in our DFT code. rev-vdW-DF2 made the structures and vibrations, from starts that learned potentials proposed, and r²SCAN+rVV10, optB88-vdW and RPBE are single points on those structures. optB88-vdW is close kin to rev-vdW-DF2, so their agreement shows little. RPBE has no dispersion, so it binds large fragments too weakly, to the slab and to each other. A star marks what is adsorbed. Energies are electronic, with no zero-point energy unless they say so. PET-MAD ran with D3 dispersion. The slab is Ru64, with its lowest 32 atoms held, in a cell of 1.02 nm² by 22.5 Å, with a dipole correction. Its k-mesh is 2×2 shifted for structures and 3×3 shifted for energies, which are extrapolated from a Gaussian smearing of 0.2 eV. Each energy had a search for lower electronic states. rev-vdW-DF2's also tested for a magnet, and the other methods have spin only where it found one. In a bond or a structure the slab's atoms are marked (s) and the layer's (l), and z is from the slab's highest atom under the layer alone. Atoms count as bonded within 1.22 times the sum of their covalent radii plus 0.1 Å, and hollows of different stacking aren't told apart. Wavenumbers are with the slab held still, so by the reduced mass the stretch of a bond to one of its atoms is too low, by up to about half where that atom is much the lighter. The layer is held still too, so the stretch of a heavy atom's bond to one of its light atoms can be several times too low. The layer's copies are spectators, and whatever the equation names is added to them. Every structure has that same count, which stay whole on the slab but are arranged anew, and its energy is taken against the layer alone, as its own search arranged it, which needn't be the lowest way. What is added can squeeze the spectators into the rest of a small cell, which can cost more than on a wide face at this coverage. Only a metal atom that is added, bare or in a complex, may bond to spectators, and not if one of its ligands is their like. Any other bond to one counts as another species, and so as another step. Whether such a layer would form, or last at a process's temperature, isn't tested here.", "the_layer_alone_in_rev-vdW-DF2": {"copies_by_their_bonds": {"C to 3 Ru": 7, "C to 1 Ru": 3}}, "known_errors": ["Against 9 binding energies of H, O and small molecules on Ru, Rh and Ir, derived from measurements, the mean absolute error was 0.33 eV (29% of the mean size) in rev-vdW-DF2, 0.49 (43%) in r²SCAN+rVV10, 0.33 (29%) in optB88-vdW and 0.29 (25%) in RPBE. In rev-vdW-DF2, all of them were too strong. RPBE's error is mostly that of NH₃ and two alkanes, which it binds too weakly or not at all. In rev-vdW-DF2, 7 differences between them of over 0.2 eV (0.61 on average) were 25% off, and 100% had the right sign. So rev-vdW-DF2 missed our pass mark (0.2 eV and 25%, with differences under 50% off and 85% right in sign). Trends between faces are barely tested. No measured case had a halogen, a precursor or a large ligand, or was on Mo or a compound.", "That check is of clean faces. Among spectators only two values were checked, water's binding among O on Ru and CO's barrier to burning among O on Rh (with 0.44 of a layer, against the measured 0.5), and the mean absolute error was 0.18 eV (20% of the mean size) in rev-vdW-DF2, 0.33 (37%) in r²SCAN+rVV10, 0.18 (21%) in optB88-vdW and 0.27 (30%) in RPBE. These are too few for a pass.", "A lower arrangement may exist. A fragment that is no step's reactant has seldom had such a start.", "Of 161 random states and tops on covered faces, a search twice as long from another seed found one lower by over 0.1 eV for 29 (18%), by 1.12 eV at most, and only a higher one for 25. It found one for 1 of the 2 that had none.", "In 14 random cases with no spin in the narrower cells, VASP's r²SCAN+rVV10 gave the saddles' heights over their two ends within 0.008 eV of this program's on average (1.0% of their mean size), and 0.04 eV at worst."], "search": "The learned potential PET-MAD relaxed 72 starts, and then 32 changes to the lowest. Some were set aside, as it bonded to a spectator (6 starts); it broke up (3 starts). Another learned potential relaxed the lowest again. DFT relaxed 5 of the proposed structures.", "reaction": "CH4(g) + H2O(g) → CH3O* + 1.5 H2(g)", "its_energy_eV": {"covered": {"rev-vdW-DF2": 0.22, "r²SCAN+rVV10": 0.16, "optB88-vdW": 0.12, "RPBE": 1.47, "range": "1.35 eV, 274% of their mean size (0.10 eV without RPBE)", "signs": "agree"}, "clean": {"rev-vdW-DF2": 0.34, "r²SCAN+rVV10": 0.32, "optB88-vdW": 0.28, "RPBE": 1.18}}, "rise_from_the_clean_face_eV": {"rev-vdW-DF2": -0.12, "r²SCAN+rVV10": -0.16, "optB88-vdW": -0.16, "RPBE": 0.29, "range": "0.45 eV, 247% of their mean size (0.04 eV without RPBE)", "signs": "differ, but only by RPBE's"}, "in_rev-vdW-DF2": {"bonded": "O to 3 Ru", "bonded_on_the_clean_face": "O to 3 Ru", "bonds_to_the_slab_Å": {"O5–Ru(s)": [2.16, 2.17, 2.17]}, "own_bonds_Å": {"C1–H2": 1.09, "C1–H3": 1.1, "C1–H4": 1.1, "C1–O5": 1.46}, "bader_charge_e": -0.35, "bader_charges_e": {"C1": 0.39, "H2": 0.08, "H3": 0.08, "H4": 0.08, "O5": -0.99}, "work_function_eV": {"the_layer_alone": 6.91, "with_it": 6.53}, "wavenumbers_cm-1": "146 203 204 320 328 329 908 1120 1121 1412 1430 1431 2979 3071 3073", "to_the_nearest_spectators_Å": ["H3–O(l) 2.23", "H2–O(l) 2.23", "H4–O(l) 2.23"], "structure_Å": "C1 0.00 0.00 2.93; H2 0.90 0.51 3.28; H3 -0.01 -1.04 3.28; H4 -0.90 0.52 3.29; O5 0.00 0.00 1.48; Ru(s) 1.31 0.76 -0.07; Ru(s) -1.32 0.76 -0.06; Ru(s) -0.01 -1.52 -0.07; O(l) 0.00 -3.17 2.61; O(l) 2.74 1.59 2.61; O(l) -2.74 1.58 2.61"}, "run_times": ["a search for a fragment's layers with the learned potential PET-MAD (104 atoms): 2,716 s on 16 vCPUs (AMD EPYC).", "anneals by molecular dynamics, and relaxations with a learned potential, and not DFT (84 atoms): 67 s on one shared H100.", "relaxations with a learned potential, and not DFT, 2 runs (84 to 89 atoms): 2 to 3 s each on one shared H100.", "rev-vdW-DF2 relaxation of a slab in our DFT code, 9 runs (84 to 89 atoms): 60 to 247 s each on 16 vCPUs (AMD EPYC, Intel Xeon).", "rev-vdW-DF2 single point on a slab in our DFT code, with a search for lower electronic states, 3 runs (84 to 89 atoms): 22 to 1,063 s each on 16 vCPUs (AMD EPYC, Intel Xeon).", "a search for a fragment's poses with the learned potential PET-MAD (69 atoms): 95 s on 16 vCPUs (AMD EPYC).", "a search for a fragment's poses among spectators with the learned potential PET-MAD (89 atoms): 281 s on 16 vCPUs (Intel Xeon).", "r²SCAN+rVV10 single point on a slab in our DFT code, with a search for lower electronic states, 2 runs (84 to 89 atoms): 137 to 254 s each on 16 vCPUs (AMD EPYC, Intel Xeon).", "optB88-vdW single point on a slab in our DFT code, with a search for lower electronic states, 2 runs (84 to 89 atoms): 42 to 163 s each on 16 vCPUs (AMD EPYC, Intel Xeon).", "RPBE single point on a slab in our DFT code, with a search for lower electronic states, 2 runs (84 to 89 atoms): 32 to 54 s each on 16 vCPUs (AMD EPYC, Intel Xeon).", "rev-vdW-DF2 force constants of an adsorbate by finite differences in our DFT code (89 atoms): 444 s on 16 vCPUs (AMD EPYC)."]}